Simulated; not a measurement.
{"formula": "Ag2Ga2Te3S", "space_group": "C2", "property": "surface energy and band edges", "of": {"face": "(1 1 -1)", "terminations": ["AgTe, with Ga at 0.10 Å beneath it as cut", "Ag, with Te at 0.24 Å beneath it as cut"]}, "method": {"name": "r²SCAN+rVV10 on a slab, with HSE06 for the band edges that are marked so", "program": "dft", "known_error": "In our tests on ten faces, ionisation energies were on average 0.4 eV off in HSE06 and 0.8 in r²SCAN, and up to 1.1 and 1.7 too low (MgO), and seven faces' affinities 0.3 and 0.4 eV off on average, and up to 0.9 and 1.2; the surface energy is untested."}, "notes": ["The cut breaks 4.0 Ga–Te (2.61 to 2.63 Å), 2.0 Ag–S (2.52 Å) and 2.0 Ag–Te (2.75 Å) bonds per nm², for the two new faces together.", "The slab's two sides differ, so its energy and stress are their means, and any pair of numbers is in the order of the terminations.", "The slab is bare and stoichiometric. A learned potential (PET-OMat) chose its cut and starting positions, from which r²SCAN+rVV10 relaxed it, with its middle held. A reconstruction may have been missed.", "The remaining notes are on the crystal's structure and ground state.", "r²SCAN+rVV10 puts Cu's and Ag's filled d levels too high, so such a compound's gap is typically 0.6 to 1.1 eV too narrow, and can close.", "With spin–orbit coupling a gap in r²SCAN+rVV10 is usually too narrow, so it needn't be nearer the real one than the gap without."], "caution": "Some of these results are doubtful; see the notes after them.", "structure": {"cell": {"a": 12.958, "b": 6.262, "c": 6.096, "beta": 116.7}, "sites": [["Ag", "4c", 0.1103, 0, 0.8224], ["Ga", "4c", 0.1204, 0.469, 0.3841], ["Te", "2a", 0, 0.7094, 0], ["Te", "4c", 0.2462, 0.2209, 0.2574], ["S", "2b", 0, 0.276, 0.5]], "relaxed_in": "r²SCAN+rVV10", "starting_structure": "a calculated one, made by putting other elements into a structure from the Materials Project or the Crystallography Open Database and relaxing it with the learned potential PET-OMat", "slab": {"atoms": 40, "thickness_A": 21.8, "surface_cell": {"a": 7.2, "b": 7.31, "gamma": 105.9}}}, "values": {"mean_surface_energy_J_per_m2": 0.42, "ionisation_energy_eV": [5.34, 5.27], "electron_affinity_eV": [4.4, 4.33], "ionisation_energy_hse06_eV": [5.62, 5.56], "electron_affinity_hse06_eV": [4.18, 4.12], "mean_tensile_surface_stress_averaged_over_directions_N_per_m": 0.6, "outer_atoms_move_out_from_slab_middle_A": [{"Te": 0.46, "Ag": -0.67}, {"Ag": -0.88}]}, "ground_state": {"method": "r²SCAN+rVV10", "program": "dft", "energy_above_hull_meV_per_atom": 20, "magnetic_order": "none"}, "notes_on_the_results": {"notes": ["Relaxing moves Ag atoms by up to 1.2 Å, so the values are of a face that has rearranged, and may no longer end as it was cut.", "The values leave out spin–orbit coupling, which takes the crystal's gap from 0.94 to 0.83 eV, and can move both band edges.", "Another cut of this face gives 0.43 J/m², as the mean of its two sides."]}, "run_times": {"this_property": ["The learned potential PET-OMat, first guess at the structure, which DFT may not use (8 atoms): 11 s on 4 vCPUs (Intel Xeon).", "The learned potential PET-OMat, screening and relaxations of candidate slabs, 3 runs (at most 128 atoms): from 45 s (1 face) to 4.0 min (15 faces) on 16 vCPUs (Intel Xeon), summing to 5.7 min.", "r²SCAN+rVV10 single point, 18 runs: from 17 s (8 atoms, 140 k-points) to 3.4 min (48 atoms, 15 k-points, cell with vacuum) on 4 vCPUs, summing to 31 min.", "r²SCAN+rVV10 relaxation in a fixed cell, 3 runs (24 atoms, 16 k-points, cell with vacuum): from 2.0 min (6 steps) to 5.2 min (5 steps) on 4 vCPUs (Intel Xeon), summing to 10 min.", "r²SCAN+rVV10 relaxation in a fixed cell, 2 runs (16 k-points, cell with vacuum): 5 s (24 atoms, 6 steps) and 6 s (32 atoms, 7 steps) on one H100 GPU.", "r²SCAN+rVV10 relaxation in a fixed cell, 4 runs (cell with vacuum): from 40 s (24 atoms, 16 k-points, 7 steps) to 2.0 min (48 atoms, 8 k-points, 8 steps) on 16 vCPUs, summing to 6.0 min.", "r²SCAN+rVV10 single point with band energies, 6 runs (cell with vacuum): from 49 s (32 atoms, 20 k-points, bands at 20 k-points) to 2.4 min (64 atoms, 15 k-points, bands at 14 k-points) on 16 vCPUs (AMD EPYC), summing to 7.7 min.", "r²SCAN+rVV10 single point with band energies (8 atoms, 75 k-points, bands at 1 k-point): 12 s on 4 vCPUs (AMD EPYC).", "HSE06 single point with band energies (8 atoms, 75 k-points, bands at 1 k-point): 36 s on 16 vCPUs (AMD EPYC).", "HSE06 single point (8 atoms, 75 k-points): 93 s on 16 vCPUs (AMD EPYC).", "r²SCAN+rVV10 single point, 9 runs (cell with vacuum): from 12 s (24 atoms, 9 k-points) to 67 s (64 atoms, 15 k-points) on 16 vCPUs (AMD EPYC), summing to 4.1 min.", "HSE06 single point, 6 runs (cell with vacuum): from 73 s (24 atoms, 9 k-points) to 5.1 min (48 atoms, 6 k-points) on 16 vCPUs (AMD EPYC), summing to 12 min.", "r²SCAN+rVV10 relaxation in a fixed cell, 3 runs (cell with vacuum): from 56 s (32 atoms, 16 k-points, 6 steps) to 2.3 min (64 atoms, 8 k-points, 8 steps) on 16 vCPUs, summing to 5.1 min.", "r²SCAN+rVV10 single point with band energies (8 atoms, 100 k-points, bands at 1 k-point): 15 s on 4 vCPUs (Intel Xeon 6975P-C).", "Together these used 14 vCPU-hours and 11 s of an H100.", "These runs were for 6 cuts of its faces together."]}}